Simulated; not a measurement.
{"formula": "CaLaGa3S7", "space_group": "P2_1", "property": "point defect", "of": {"defect": "Mg on Ga's site", "site": ["Ga", "2a", 0.5077, 0.1473, 0.7578]}, "method": {"name": "HSE06 supercell at one k-point, with the atoms held where r²SCAN left them after a search in PBEsol, and corrected for its size", "program": "VASP 6.6.1, with our DFT code for the band gap and the permittivities, and pydefect 0.10.1 for the correction", "known_error": "Only two deep acceptors' levels were checked, which were 0.06 and 0.13 eV deeper than measured; it binds localised holes less deeply than our study in r²SCAN, by up to 2 eV in the widest gaps."}, "notes": ["This Mg has no valence electron left to give once the defect's charge is −1, so at +1 the further holes are on the host's atoms. Only the nearest neighbours are listed, so longer bonds may be left out.", "The remaining notes are on the crystal's structure and ground state.", "The gap in r²SCAN is typically 20 to 30% too narrow, by our tests."], "caution": "Some of these results are doubtful; see the notes after them.", "values": {"host_band_gap_eV": 3.33, "stable_charges": [1, 0, -1], "transition_levels": [{"charges": "+1/0", "above_valence_band_eV": 0.48, "below_conduction_band_eV": 2.85}, {"charges": "0/-1", "above_valence_band_eV": 0.64, "below_conduction_band_eV": 2.69}]}, "structure": {"cell": {"a": 6.238, "b": 9.572, "c": 9.63, "beta": 88.98}, "sites": [["Ca", "2a", 0.0386, 0, 0.4218], ["La", "2a", -0.0022, 0.2984, 0.1021], ["Ga", "2a", 0.4534, 0.4969, 0.8986], ["Ga", "2a", 0.4632, 0.7924, 0.5996], ["Ga", "2a", 0.5077, 0.1473, 0.7578], ["S", "2a", 0.184, 0.292, 0.3908], ["S", "2a", 0.1927, 0.0032, 0.1079], ["S", "2a", 0.276, 0.9823, 0.683], ["S", "2a", 0.2497, 0.5739, 0.0856], ["S", "2a", 0.2729, 0.2959, 0.8565], ["S", "2a", 0.2773, 0.7439, 0.4042], ["S", "2a", 0.2954, 0.623, 0.7284]], "relaxed_in": "r²SCAN", "starting_structure": "a calculated one from the Materials Project"}, "ground_state": {"method": "r²SCAN", "program": "our DFT code", "energy_above_hull_meV_per_atom": 13, "magnetic_order": "none"}, "notes_on_the_results": {"notes": ["Charges from +1 to −1 were calculated, in a supercell of 48 atoms whose images lie 11.4 Å apart. There, at one mean-value k-point, away from Γ, VASP relaxed 14 defect structures with PBEsol, and then, with r²SCAN, the best at each charge that the defect held. A relaxation stops, often at its first step in the second functional, once it is predicted to gain under 4 meV more in the first or 8 meV in the second, and that gain is counted. One that runs out of steps may have up to 50 meV left. The size correction (after Kumagai and Oba) uses a static permittivity of 10.6 to 15.1 by axis. Of three sites it is on the one that is lowest at a charge of −1, by 0.03 and 0.05 eV in PBEsol. Its other charges were started only there, and on another site its levels may differ.", "VASP then ran HSE06 on four of the defect's structures and on the perfect cell, with the atoms held. Those are the states that were stable in r²SCAN or might become so, and the hybrid hasn't tested any other charge. The valence-band top is the perfect cell's highest level, moved by r²SCAN's step from its k-point to the true top, and the gap of 3.3 eV is HSE06's by our DFT code.", "As the Fermi level rises through the gap, the defect's charge goes from +1 to 0, then −1. (+1/0) lies 0.48 eV above the valence-band top and 2.85 eV below the conduction-band bottom. (0/−1) lies 0.64 eV above the valence-band top and 2.69 eV below the conduction-band bottom.", "Counting from the valence-band top, the study from r²SCAN's energies, in the same gap, has (+1/0) unsettled at 0.07 eV; (0/−1) at 0.87 eV. That study's energy at a charge of 0 isn't plain r²SCAN's, whose self-interaction tends to spread a carrier. The trapped hole's energy is taken from its orbital, as calculated in the same structure without that carrier.", "At a charge of −1, it has 4 S at 2.34 to 2.38 Å, where Ga had 4 S at 2.24 to 2.27 Å. At a charge of 0, with one unpaired electron and 82% of the atoms' spin on two S, it has 4 S at 2.36 to 2.40 Å, where Ga had 4 S at 2.24 to 2.27 Å. At a charge of +1, it has 4 S at 2.31 to 2.48 Å, where Ga had 4 S at 2.24 to 2.27 Å, and lies 0.3 Å off the site, and one Ga atom has moved 1.0 Å away from the defect's site, and two S have formed a bond of 2.13 Å.", "With self-interaction taken out, the study in r²SCAN traps a hole 0.87 eV from the valence-band top, at a charge of 0. Methods can differ by half an eV or more on such a carrier, even on one structure.", "Much of the conduction-band bottom lies on La, whose 4f levels r²SCAN misplaces, so the defect's levels are less sure than usual.", "The charge 0 is stable by only 0.08 eV, which is within this method's error, so it may not be stable at all. In the study in r²SCAN, the last hole at a charge of +1 is bound hardly more deeply, if at all, than one that traps itself in the perfect crystal, which gains 0.42 eV with its self-interaction avoided. So it may belong or pass to the host, and that charge may not be stable. HSE06 often makes so wide a gap too narrow, by a few tenths of an eV or, in the widest, by over 2 eV, so levels may lie further from one edge or both than is given, and one just inside the true gap may be missed."]}, "run_times": {"this_property": ["Our DFT code, r²SCAN single point (24 atoms, 16 k-points): 17 s on 4 vCPUs (AMD EPYC).", "Our DFT code, HSE06 single point (24 atoms, 16 k-points): 99 s on 32 vCPUs (AMD EPYC).", "Our DFT code, r²SCAN single point with band energies (24 atoms, 45 k-points, bands at 4 k-points): 13 s on 16 vCPUs (AMD EPYC).", "Our DFT code, r²SCAN DFPT Γ-point phonons, permittivity and Born charges with their ground state (24 atoms, 24 k-points, further k-points of its own for the field's response): 3.7 min on 16 vCPUs (AMD EPYC).", "pydefect, finite-size charge corrections, 23 runs: 2 to 3 s each on 4 vCPUs, summing to 48 s.", "Its runs, timed or not, include those on the perfect crystal, and the semilocal search for the defect's structures."]}}